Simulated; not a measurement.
{"formula": "Nb3Mo5", "space_group": "Imm2", "property": "electric field gradients and quadrupole couplings", "method": {"name": "r²SCAN", "program": "dft", "known_error": "In our tests on 74 crystals, 83 quadrupole couplings of various elements lay typically 10% from the measured ones, and within 25% four times in five, though small ones can be far off."}, "caution": "Some of these results are doubtful; see the notes after them.", "structure": {"cell": {"a": 3.201, "b": 4.521, "c": 18.159}, "sites": [["Nb", "2a", 0, 0, 0], ["Nb", "2a", 0, 0, 0.2453], ["Nb", "2b", 0, 0.5, 0.3694], ["Mo", "2a", 0, 0, 0.4968], ["Mo", "2a", 0, 0, 0.7436], ["Mo", "2b", 0, 0.5, 0.1221], ["Mo", "2b", 0, 0.5, 0.6213], ["Mo", "2b", 0, 0.5, 0.8739]], "relaxed_in": "r²SCAN", "starting_structure": "a calculated one from the Alexandria database"}, "values": {"sites": null}, "ground_state": {"method": "r²SCAN", "program": "dft", "energy_above_hull_meV_per_atom": 14, "magnetic_order": "none"}, "notes_on_the_results": {"notes": ["The gradients are for atoms at rest. Vzz is the tensor's principal value of largest size, in 10²¹ V/m², and η its asymmetry. C_Q is the size of eQVzz/h, for ⁹³Nb, which has spin 9/2 and Q = −320 mb (Stone, IAEA, INDC(NDS)-0833, 2021). A site's number counts its element's sites in the structure's order. None is given as a value, since a gradient at Nb didn't settle.", "At Nb1, Vzz = +1.20 along c and η = 0.47, so ⁹³Nb has C_Q = 9.28 MHz and its highest NQR line at 1.52 MHz.", "The gradient at Nb2 didn't settle, since its Vzz of about +0.26 changes by 0.07 on a coarser mesh of k-points.", "At Nb3, Vzz = ±1.29 and η = 0.98, so ⁹³Nb has C_Q = 9.99 MHz and its highest NQR line at 1.53 MHz.", "By Löwdin's projections, Nb1's d orbitals hold 4.30 electrons, and dxy + dx²−y² − (dxz + dyz)/2 − dz² is −0.02, with z along the axis of Vzz; Nb3's d orbitals hold 4.28 electrons, and dxy + dx²−y² − (dxz + dyz)/2 − dz² is +0.02, with z along the axis of Vzz. These counts move charge from anions to cations, so they compare only between sites with like neighbours, and to about 0.03 electron. A positive imbalance makes Vzz more positive, but uneven p orbitals, which aren't counted, often outweigh it.", "Vzz at other sites: Mo1 −1.98 (with η = 0.82, so of unsure sign), Mo2 +1.41, Mo3 +1.58, Mo4 +1.63 (with η = 0.94, so of unsure sign), Mo5 +1.37.", "At another element's site that isn't called unsure, a coarser mesh of k-points may change the gradient by up to a quarter, or by 0.04 × 10²¹ V/m² where it is small."]}, "run_times": {"this_property": ["r²SCAN single point with electric field gradients, 2 runs (8 atoms): 35 s (1,620 k-points) and 59 s (3,125 k-points) on 16 vCPUs (Intel Xeon).", "r²SCAN single point (8 atoms, 640 k-points): 74 s on 4 vCPUs (Intel Xeon).", "Together these used 30 vCPU-minutes."]}}